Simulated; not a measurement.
{"formula": "Na6CoSe4", "space_group": "P6_3mc", "property": "surface energy and band edges", "of": {"face": "(0 0 0 1)", "terminations": ["3 Na, with Se at 0.38 Å beneath it as cut", "3 Na, with Co at 0.83 Å beneath it as cut"]}, "method": {"name": "r²SCAN on a slab", "program": "dft"}, "notes": ["The cut breaks 16.2 Na–Se (2.91 to 3.53 Å) and 1.3 Co–Se (2.44 Å) bonds per nm², for the two new faces together.", "The slab's two sides differ, so its energy and stress are their means, and any pair of numbers is in the order of the terminations.", "The slab is bare and stoichiometric. A learned potential (PET-OMat) chose its cut.", "The remaining notes are on the crystal's structure and ground state.", "r²SCAN can choose the wrong magnetic order, or give one to a crystal that really has none."], "caution": "Some of these results are doubtful; see the notes after them.", "values": {"mean_surface_energy_J_per_m2": null, "ionisation_energy_eV": null, "electron_affinity_eV": null}, "structure": {"cell": {"a": 9.256, "c": 7.134}, "sites": [["Na", "6c", 0.1482, 0.8518, 0], ["Na", "6c", 0.471, 0.529, 0.3265], ["Co", "2b", "1/3", "2/3", 0.71], ["Se", "2b", "1/3", "2/3", 0.0527], ["Se", "6c", 0.1884, 0.8116, 0.6021]], "relaxed_in": "r²SCAN", "starting_structure": "a calculated one from the Materials Project", "slab": {"atoms": 66, "thickness_A": 21.4, "surface_cell": {"a": 9.26, "b": 9.26, "gamma": 120.0}}}, "ground_state": {"method": "r²SCAN", "program": "dft", "energy_above_hull_meV_per_atom": 0, "magnetic_order": "antiferromagnetic"}, "notes_on_the_results": {"notes": ["Those differ slightly, which adds to the error of any difference between the runs, and can by itself fail a check.", "As cut, the slab has an electric field inside, from a polar cut or from charge that passes between its sides, and it wasn't relaxed. Another termination of this face needn't have one. Such a field tilts a slab's levels, and makes its energy depend on its thickness. So its figures are unreliable, and none is given as a value.", "The remaining notes are on the crystal's structure and ground state.", "Without a U, the gap in r²SCAN of a compound with moments on an open d shell can be several times too narrow."], "on_the_method": {"known_error": "None applies, since it gives no value."}}, "run_times": {"this_property": ["The learned potential PET-OMat, first guess at the structure, which DFT may not use (22 atoms): 10 s on 4 vCPUs (AMD EPYC).", "The learned potential PET-OMat, screening and relaxations of candidate slabs, 5 runs: from 93 s (at most 96 atoms, 1 face) to 5.7 min (at most 96 atoms, 10 faces) on 16 vCPUs (AMD EPYC), summing to 16 min.", "r²SCAN relaxation in a fixed cell, 9 runs (spin-polarised, cell with vacuum): from 78 s (44 atoms, 16 k-points, 2 steps) to 14 min (132 atoms, 4 k-points, 5 steps) on 16 vCPUs, summing to 41 min.", "r²SCAN single point, 22 runs (spin-polarised): from 17 s (44 atoms, 4 k-points, cell with vacuum) to 26 min (132 atoms, 6 k-points, cell with vacuum) on 16 vCPUs, summing to 1.9 h.", "r²SCAN single point, 4 runs (22 atoms, spin-polarised): from 51 s (3×3×3 k-mesh) to 2.0 min (45 k-points) on 4 vCPUs (Intel Xeon), summing to 4.9 min.", "r²SCAN single point, 2 runs (132 atoms, spin-polarised, cell with vacuum): 13 min (20 k-points) and 54 min (24 k-points) on 32 vCPUs.", "r²SCAN single point with band energies, 4 runs (spin-polarised, cell with vacuum): from 1.9 min (66 atoms, 9 k-points, bands at 14 k-points) to 47 min (132 atoms, 6 k-points, bands at 14 k-points) on 16 vCPUs, summing to 84 min.", "r²SCAN single point with band energies (22 atoms, 3×3×3 k-mesh, bands at 1 k-point, spin-polarised): 36 s on 4 vCPUs (Intel Xeon).", "HSE06 single point with band energies (22 atoms, 3×3×3 k-mesh, bands at 3 k-points, spin-polarised): 3.1 min on 32 vCPUs (Intel Xeon).", "HSE06 single point, 2 runs (spin-polarised, cell with vacuum): 2.0 min (44 atoms, 4 k-points) and 9.6 min (66 atoms, 2 k-points) on 16 vCPUs.", "HSE06 single point (88 atoms, 2 k-points, spin-polarised, cell with vacuum): 12 min on 32 vCPUs (Intel Xeon).", "r²SCAN single point, 2 runs (66 atoms, spin-polarised, cell with vacuum): 12 min (9 k-points) and 22 min (36 k-points) on 16 vCPUs.", "Together these used 124 vCPU-hours.", "These runs were for 6 cuts of its faces together."]}}